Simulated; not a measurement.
{"formula": "TiCu3Au4", "space_group": "Pmma", "property": "Bader charges", "method": {"name": "r²SCAN, with Bader's analysis of the density", "program": "our DFT code", "known_error": "In our tests on over 100 crystals, our DFT code's and VASP's mean charges of an element differed by 0.01 e in the median, and by about 0.3 e at most, in perchlorates, where our DFT code's match a calculation with all the electrons."}, "notes": ["Sites are numbered by element in the order of the structure's list, and are given only where an element's atoms differ by 0.05 e or more.", "A Bader charge is not an oxidation state: in a salt it's usually smaller, and in an alloy it also counts how the atoms share the space.", "Our own script averages the atoms' charges, and gives any maximum of the density on a bond between two like atoms of a non-metal or metalloid to those atoms.", "Electrons between the atoms, as in an electride, count as an atom's unless the density has a maximum there.", "The values leave out spin–orbit coupling."], "values": {"mean_charges_e": {"Ti": 1.59, "Cu": 0.28, "Au": -0.61}, "charges_of_unlike_sites_e": {"Cu1": 0.21, "Cu2": 0.27, "Cu3": 0.37}, "mean_basin_volumes_Å3": {"Ti": 9.6, "Cu": 11.5, "Au": 19.1}}, "structure": {"cell": {"a": 9.08, "b": 5.726, "c": 4.638}, "sites": [["Ti", "2a", 0, 0, 0], ["Cu", "2b", 0, 0.5, 0], ["Cu", "2e", 0.25, 0, 0.383], ["Cu", "2f", 0.25, 0.5, 0.389], ["Au", "4h", 0, 0.2545, 0.5], ["Au", "4k", 0.25, 0.2541, 0.8961]], "relaxed_in": "r²SCAN", "starting_structure": "a calculated one from the Alexandria database"}, "ground_state": {"method": "r²SCAN", "program": "our DFT code", "energy_above_hull_meV_per_atom": 55, "magnetic_order": "none"}, "run_times": {"this_property": ["Our DFT code, r²SCAN single point with Bader charges (16 atoms, 378 k-points): 24 s on 16 vCPUs (Intel Xeon)."]}}